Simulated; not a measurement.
{"formula": "La2Rh4Sn3Ge", "space_group": "P-4m2", "property": "electric field gradients and quadrupole couplings", "method": {"name": "r²SCAN", "program": "dft", "known_error": "In our tests on 74 crystals, 83 quadrupole couplings of various elements lay typically 10% from the measured ones, and within 25% four times in five, though small ones can be far off."}, "notes": ["The gradients are for atoms at rest. Vzz is the tensor's principal value of largest size. A coupling is the size of eQVzz/h, for the isotope's tabulated quadrupole moment Q (Stone, IAEA, INDC(NDS)-0833, 2021). A site's number counts its element's sites in the structure's order.", "Spin–orbit coupling is left out, which can move the gradients at and beside Sn. In our tests it moved some heavy elements' by next to nothing, and Bi's in Bi₂Se₃ by over half."], "values": {"sites": {"La": {"Vzz_1e21_V_per_m2": 3.27, "asymmetry": 0.33, "Vzz_axis": "along c", "isotope": "139La", "quadrupole_coupling_size_MHz": 16.3, "highest_NQR_line_MHz": 3.46}, "Rh1": {"Vzz_1e21_V_per_m2": 0.17, "asymmetry": 0.0}, "Rh2": {"Vzz_1e21_V_per_m2": 0.46, "asymmetry": 0.0}, "Rh3": {"Vzz_1e21_V_per_m2": -2.02, "asymmetry": 0.54}, "Sn1": {"Vzz_1e21_V_per_m2": -10.9, "asymmetry": 0.0}, "Sn2": {"Vzz_1e21_V_per_m2": -6.15, "asymmetry": 0.09}, "Ge": {"Vzz_1e21_V_per_m2": -5.97, "asymmetry": 0.0, "isotope": "73Ge", "quadrupole_coupling_size_MHz": 28.3, "highest_NQR_line_MHz": 4.71}}}, "structure": {"cell": {"a": 4.475, "c": 10.549}, "sites": [["La", "2g", 0, 0.5, 0.2582], ["Rh", "1a", 0, 0, 0], ["Rh", "1b", 0.5, 0.5, 0], ["Rh", "2g", 0, 0.5, 0.6223], ["Sn", "1c", 0.5, 0.5, 0.5], ["Sn", "2g", 0, 0.5, 0.8693], ["Ge", "1d", 0, 0, 0.5]], "relaxed_in": "r²SCAN", "starting_structure": "a calculated one from the Alexandria database"}, "ground_state": {"method": "r²SCAN", "program": "dft", "energy_above_hull_meV_per_atom": 42, "magnetic_order": "none"}, "notes_on_the_results": {"notes": ["At Rh1, Rh2, Rh3, Sn1, Sn2 and Ge, a coarser mesh of k-points may change the gradient by up to a quarter, or by 0.04 × 10²¹ V/m² where it is small."]}, "run_times": {"this_property": ["r²SCAN single point with electric field gradients (10 atoms, 1,960 k-points): 32 s on 16 vCPUs (AMD EPYC).", "r²SCAN single point with electric field gradients (10 atoms, 864 k-points): 63 s on 4 vCPUs (AMD EPYC).", "Together these used 13 vCPU-minutes."]}}